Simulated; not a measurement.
{"formula": "Ba3LaBi2O9", "space_group": "P-3m1", "property": "orbital make-up of the electronic states", "method": {"name": "r²SCAN, with Löwdin's projections of the states", "program": "our DFT code", "known_error": "In our tests on 61 crystals, our DFT code and VASP agreed within 0.05 eV on a centre and 1 point on a share nine times in ten, but another choice of orbitals often changes a share by 10 to 60% of itself, and typically moves a centre by 0.1 eV, or by 0.3 for an early metal's d and 0.7 for a metal's p."}, "notes": ["Our DFT code projects the states on free atoms' orbitals, made orthogonal by Löwdin's method, and our own script averages over energy, so counts and shares are approximate.", "A shell's centre is the mean energy of the middle 80% of its filled states, over all its element's atoms, and its marks are the means around their 10% and 90% points. Its count includes its share of the bonds, so a formally empty shell has one too.", "What a shell has below the lowest energy that is counted, as in the 2s bands of N, O and F, is left out, so its count can be short.", "Energies are from the Fermi level, and states are counted down to −12 eV, or −17 for Ba 5p and Bi 6s. A shell may have gaps between its marks, so its centre is a mean and needn't be a level. Weight in a distant band can pull a mark far out, and the centre too.", "Densities of states are of both spins, and are converged to about 5%, except beside narrow peaks and in dips. Those at the Fermi level are averaged over about 0.1 eV, so beside a steep edge they take in its tail.", "The rest of the states lies in shells that aren't named, such as most elements' outer s, or in no orbital, as between the atoms. Most metals' empty p shells aren't projected on, so their neighbours' counts and shares take in part of that weight.", "The empty d shell of Ba is projected on for the shares, and not for the counts.", "The d shells of Ba and La are wide enough to take in part of the neighbours' states, so their weight in the filled states and at the Fermi level can be too high.", "The f shell of La is empty in the free atom, so its count is mixed in from other states, and its weight in the filled states and at the Fermi level depends much on the projection.", "These states are calculated without spin–orbit coupling, which would split Ba 5p and Bi 6p."], "caution": "The crystal's structure or ground state is in some doubt; see the notes after the results.", "values": {"filled_shells": {"Ba 5p": {"electrons_per_atom": 5.9, "centre_eV": -13.05, "lower_mark_eV": -13.2, "upper_mark_eV": -12.9}, "La 5d": {"electrons_per_atom": 1.3, "centre_eV": -3.81, "lower_mark_eV": -5.5, "upper_mark_eV": -2.8}, "La 4f": {"electrons_per_atom": 0.3, "centre_eV": -2.89, "lower_mark_eV": -4.5, "upper_mark_eV": -1.9}, "Bi 6s": {"electrons_per_atom": 1.2, "centre_eV": -9.57, "lower_mark_eV": -11.6, "upper_mark_eV": -3.2}, "Bi 6p": {"electrons_per_atom": 1.2, "centre_eV": -5.15, "lower_mark_eV": -6.2, "upper_mark_eV": -3.3}, "O 2p": {"electrons_per_atom": 5.0, "centre_eV": -3.22, "lower_mark_eV": -5.3, "upper_mark_eV": -2.2}}, "states_at_the_fermi_level_per_eV_per_atom": 0.13, "mean_states_per_eV_per_atom_in_ranges_from_the_fermi_level": {"−1.5 to 0 eV": 0.044, "−0.3 to 0 eV": 0.11, "0 to 0.3 eV": 0.12, "0 to 1.5 eV": 0.077}, "shares_at_the_fermi_level_percent": {"O 2p": 55, "Bi 6s": 26, "Bi 6p": 5, "La 5d": 4, "La 4f": 1, "the rest": 8}, "states_at_the_fermi_level_per_eV_per_atom_of_its_element": {"Ba 5d": 0.001, "La 5d": 0.081, "La 4f": 0.026, "Bi 6s": 0.26, "Bi 6p": 0.052, "O 2p": 0.12}}, "structure": {"cell": {"a": 6.229, "c": 7.658}, "sites": [["Ba", "1a", 0, 0, 0], ["Ba", "2d", "1/3", "2/3", 0.3215], ["La", "1b", 0, 0, 0.5], ["Bi", "2d", "1/3", "2/3", 0.8353], ["O", "3e", 0.5, 0, 0], ["O", "6i", 0.1738, 0.8262, 0.6797]], "relaxed_in": "r²SCAN", "starting_structure": "a calculated one from the Alexandria database"}, "ground_state": {"method": "r²SCAN", "program": "our DFT code", "energy_above_hull_meV_per_atom": 49, "magnetic_order": "none"}, "notes_on_the_results": {"notes": ["Within 1.5 eV of the Fermi level the density of states, per eV and atom and averaged over about 0.1 eV, is highest (0.13) at the Fermi level. It stays above half of that from −0.33 to +0.53 eV. Unaveraged, it is under 0.002, as in a gap or a very light band, from about −1.93 to −1.38 eV.", "The remaining notes are on the crystal's structure and ground state.", "The ground state's Fermi level lies about 1.4 eV above a gap of about 0.5 eV, with 1 electron between them for every 15 atoms.", "By the formula's charges, its Bi has a partly filled s shell, so in the real crystal those ions may split into two valences and open a gap. In our tests BaBiO₃, SrBiO₃ and BiO₂ were metals with one Bi site, but had gaps in lower forms with two."]}, "run_times": {"this_property": ["Our DFT code, r²SCAN single point with density of states, 2 runs (15 atoms, 245 k-points, 1,296-point k-mesh for the density of states): 22 to 30 s each on 16 vCPUs (AMD EPYC).", "Of these, the runs added for the analysis of the shells (methods run: r²SCAN) used 5.9 vCPU-minutes.", "Of these, the runs added for the analysis of the Fermi level (methods run: r²SCAN) used 8.0 vCPU-minutes.", "A calculation may also rest on runs that weren't added for it."]}}